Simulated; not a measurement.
{"formula": "Bi3(TeO6)(BO3)", "space_group": "P6_3", "property": "point defect", "of": {"defect": "interstitial O"}, "method": {"name": "r²SCAN supercell at one k-point, searched from several starting structures in PBEsol, corrected for its size, and set against HSE06's band edges", "program": "VASP 6.6.1, with our DFT code for the band edges and the permittivity, and pydefect 0.10.1 for the correction", "known_error": "This sort of defect wasn't checked systematically, but donors' levels deeper than 0.1 eV were 0.4 eV from measured ones on average, and anion vacancies' 0.6 eV; formation energies were 0.5 eV off for Schottky and Frenkel pairs, nearly all in halides, and a like calculation of neutral oxygen vacancies was 0.8 eV off."}, "notes": ["Charges from +2 to −2 were calculated, in a supercell of 84 atoms whose images lie 10.6 Å apart. There, at one mean-value k-point, away from Γ, VASP relaxed 18 defect structures with PBEsol, and then, with r²SCAN, the best at each charge that the defect held. A relaxation stops, often at its first step in the second functional, once it is predicted to gain under 4 meV more in the first or 8 meV in the second, and that gain is counted. One that runs out of steps may have up to 50 meV left. The size correction (after Kumagai and Oba) uses a static permittivity of 18 to 44 by axis.", "The remaining notes are on the crystal's structure and ground state.", "With spin–orbit coupling a gap in r²SCAN is usually too narrow, so it needn't be nearer the real one than the gap without."], "caution": "Some of these results are doubtful; see the notes after them.", "values": {"host_band_gap_eV": 4.03, "stable_charges": null, "transition_levels": [{"charges": "+2/+1", "above_valence_band_eV": 0.73, "below_conduction_band_eV": 3.3}, {"charges": "+1/0", "above_valence_band_eV": 0.73, "below_conduction_band_eV": 3.3}, {"charges": "0/-2", "above_valence_band_eV": 1.74, "below_conduction_band_eV": 2.29}], "formation_energy_with_fermi_level_at_valence_band_top_eV": {"+2": 1.04, "+1": 1.77, "0": 2.5, "-1": 4.39, "-2": 5.99}, "formation_energy_with_fermi_level_in_mid_gap_eV": 1.96, "growth_for_these_energies": {"favours_the_defect": "most", "chemical_potentials_from_elements_at_0_K_eV": {"O": -1.1}, "in_equilibrium_with": ["O₂ gas at 1000 K and 1 bar"]}, "opposite_growth": {"chemical_potentials_from_elements_at_0_K_eV": {"O": -1.66}, "in_equilibrium_with": ["solid Bi₄O₃(BO₃)₂ from the Materials Project", "solid Bi₃B₅O₁₂ from the Materials Project", "solid Bi₂O₂(TeO₃) from the Materials Project"], "adds_to_formation_energy_eV": 0.56}, "unpaired_electrons": {"+2": 0, "+1": 1, "0": 0, "-2": 0}, "capture_of_a_carrier": {"charge_before": 0, "captures": "electron", "zero_phonon_line_eV": 2.14, "relaxation_energy_eV": 2.46, "mean_phonon_energy_meV": null, "huang_rhys_factor": null, "classical_barrier_to_nonradiative_capture_eV": null, "emission_peak_if_radiative_eV": null, "emission_width_at_300_K_eV": null}}, "structure": {"cell": {"a": 8.798, "c": 5.87}, "sites": [["Bi", "6c", 0.0491, 0.3466, 0], ["B", "2a", 0, 0, 0.1851], ["Te", "2b", "1/3", "2/3", 0.5275], ["O", "6c", 0.079, 0.1799, 0.6798], ["O", "6c", 0.1249, 0.5842, 0.7161], ["O", "6c", 0.2141, 0.7538, 0.3395]], "relaxed_in": "r²SCAN", "starting_structure": "a measured one from the Crystallography Open Database"}, "ground_state": {"method": "r²SCAN", "program": "our DFT code", "energy_above_hull_meV_per_atom": 0, "magnetic_order": "none"}, "notes_on_the_results": {"notes": ["Aligned by the mean electrostatic potential, HSE06's valence-band top lies 0.51 eV below r²SCAN's, and its conduction-band bottom 0.21 eV above r²SCAN's, whose gap is 3.31 eV with the supercell's settings. These values leave out spin–orbit coupling, which narrows the ground state's gap by 0.45 eV. Unless it is said below, a deep level stays put while those edges move, so its depth changes by that edge's shift.", "The level (0/−2) takes more than one electron at once (negative U), and there the charge −1 lies 0.15 eV higher.", "At a charge of −2, it has 3 Bi at 2.26 Å and 6 O at 2.66 Å. At a charge of 0, it has 1 O at 1.46 Å. At a charge of +1, with one unpaired electron and 47% of the atoms' spin on two O, it has 1 O at 1.39 Å. At a charge of +2, it has 1 O at 1.41 Å.", "From its element at 0 K, whatever else that would form, it costs 1.10 eV less.", "At a charge of 0 the defect can capture an electron from the conduction-band bottom, which frees 2.14 eV. The atoms then rearrange, by 9.9 amu^½ Å in mass-weighted distance, and give 2.46 eV to phonons, which is more than that, so it gives off no light. Of that relaxation, 0.22 eV is the correction for the cell's size, mostly for the ions' polarisation beyond it. The motion and its forces are only those within the cell. An atom moves by 1.5 Å or more, so that distance is too long if a like site lies nearer. By the forces that set off that motion, the phonons' mean energy is 22 meV, and so the Huang–Rhys factor is 111. The two states' parabolas cross 0.01 eV up, which is the classical barrier to capture without light. Any error in HSE06's gap passes into these energies. This capture is at the level (0/−1), 1.89 eV above the valence-band top and 2.14 eV below the conduction-band bottom. That isn't among the levels above, since the state at a charge of −1 misses being stable by 0.15 eV where it comes nearest. In that state, with one unpaired electron and 78% of the atoms' spin on one O, it has 3 Bi at 2.46 Å and 6 O at 2.58 to 2.61 Å. One pair of parabolas doesn't describe so long a move, so the phonons' energy, the Huang–Rhys factor and the barrier can't be trusted. The electron is taken from its band's edge, though by this method it first traps itself in this crystal, by 0.74 eV, which would lower the zero-phonon line by as much. In our tests in GaN, this method's emission peaks were 0.15 to 0.9 eV too low.", "A separate search, for the crystal's doping limits, found this defect lower, with a formation energy at the valence-band top of 9.71 eV at a charge of −3. So which charges are stable isn't settled, nor is any level or energy that this undercuts.", "These numbers aren't settled, and are only for information. The charges that came out stable are +2, +1, 0 and −2.", "O₂ is taken as no richer than at 1000 K and 1 bar, and all else is at 0 K. With the Fermi level less than 1.04 eV below the conduction-band bottom its energy is below zero, so it would form until it had pushed the Fermi level back.", "The charge +1 is stable by only 0.01 eV, which is within this method's error, so it may not be stable at all. Each charge's spin was chosen at a k-point that splits degenerate levels, and in PBEsol unless another came close there, so a higher one may be the true one. Only its likeliest places were calculated, so a lower one may have been missed. Only the nearest neighbours are listed, so longer bonds may be left out. In such a compound of Bi, HSE06's gap may be too wide as well as too narrow, and the levels' depths err with it. The edges' error also passes into the formation energies of charged states, and of those with a shallow or localised carrier.", "The remaining notes are on the crystal's structure and ground state.", "Without spin–orbit coupling, a wide gap in r²SCAN of an oxide of Bi is typically within about 10% of the measured edge of absorption."]}, "run_times": {"this_property": ["Our DFT code, HSE06 single point with band energies (28 atoms, 36 k-points, bands at 4 k-points): 3.6 min on 16 vCPUs (AMD EPYC).", "Our DFT code, r²SCAN single point with band energies (28 atoms, 80 k-points, bands at 4 k-points): 34 s on 4 vCPUs (AMD EPYC).", "Our DFT code, r²SCAN DFPT Γ-point phonons, permittivity and Born charges with their ground state (28 atoms, 36 k-points, further k-points of its own for the field's response): 1.8 min on 16 vCPUs (AMD EPYC).", "pydefect, finite-size charge corrections, 17 runs: 2 to 3 s each on 4 vCPUs, summing to 47 s.", "Its runs, timed or not, include those on the perfect crystal, and any on an element, but not those behind its hull of competing phases."]}}